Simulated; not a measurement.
{"formula": "La2Ti2O7", "space_group": "P2_1", "property": "the electronic and static permittivities, Born charges and optical vibrations at Γ", "method": {"name": "the dielectric response, starting from the crystal as relaxed in HSE06+D3", "program": "our DFT code", "run_in": "HSE06+D3", "by_quantity": ["birefringence: HSE06+D3, of the electrons alone, at long wavelengths; in size", "refractive index: HSE06+D3, of the electrons alone, at long wavelengths"], "in_general": "Perturbation theory gives the electronic permittivity and, except in most magnets, the Born charges. Where it can't take the ground state's functional, another stands in. Harmonic vibrations give the ions' part. Against measurements, r²SCAN's electronic permittivity was typically 5% off (HSE06's 2%), at worst 31% high or 66% low, and the top frequency 3%. Across 120 crystals, r²SCAN's static permittivity was typically 4% off below 20, and 21% above. Our DFT code gives the electrons' response and force constants. A repeat uses VASP. Our own scripts take slopes where runs give only forces or Berry phases, impose symmetry and sum rules, find the modes, and apply Gonze and Lee's formulas.", "caveats": ["Our DFT code calculated the response to a field and the vibrations at Γ by perturbation theory in HSE06+D3, for the relaxed crystal. The force constants come from a coarser k-mesh than usual, and are corrected by the change that r²SCAN shows between the two. The field's k-mesh was a little too coarse. So the response is corrected by two thirds of the change that r²SCAN shows from that mesh to a converged one, since HSE06's electronic permittivity changed by about that share in our tests.", "Those differ slightly, which adds to the error of any difference between the runs, and can by itself fail a check."]}, "values": {"electronic_permittivity": 4.79, "static_permittivity": 46.8, "refractive_index": 2.188, "birefringence": 0.088, "lowest_optical_vibration_at_Γ_in_cm⁻¹": 41, "highest_vibration_at_Γ_without_the_longitudinal_shift_in_cm⁻¹": 834, "highest_vibration_at_Γ_with_the_longitudinal_shift_in_cm⁻¹": 860}, "structure": {"cell": {"a": 7.711, "b": 5.489, "c": 12.901, "beta": 98.62}, "sites": [["La", "2a", 0.1474, 0, 0.0826], ["La", "2a", 0.2263, 0.5843, 0.4018], ["La", "2a", 0.2791, 0.09, 0.6146], ["La", "2a", 0.3504, 0.5464, 0.8889], ["Ti", "2a", 0.0314, 0.5791, 0.6186], ["Ti", "2a", 0.0781, 0.0529, 0.8227], ["Ti", "2a", 0.417, 0.5488, 0.1739], ["Ti", "2a", 0.4725, 0.0803, 0.3798], ["O", "2a", 0.0319, 0.3212, 0.5164], ["O", "2a", 0.0295, 0.887, 0.6866], ["O", "2a", 0.0864, 0.7914, 0.9088], ["O", "2a", 0.1031, 0.3766, 0.7259], ["O", "2a", 0.1226, 0.2729, 0.9304], ["O", "2a", 0.1742, 0.6296, 0.1959], ["O", "2a", 0.2234, 0.0433, 0.3926], ["O", "2a", 0.2733, 0.6513, 0.5934], ["O", "2a", 0.3272, 0.0121, 0.8082], ["O", "2a", 0.3825, 0.277, 0.102], ["O", "2a", 0.404, 0.7632, 0.0607], ["O", "2a", 0.4378, 0.3924, 0.3151], ["O", "2a", 0.4769, 0.3203, 0.5184], ["O", "2a", 0.4897, 0.8833, 0.2708]], "relaxed_in": "HSE06+D3", "starting_structure": "a measured one from the Crystallography Open Database"}, "notes_on_the_results": {"notes": ["Our DFT code calculated the response to a field and the vibrations at Γ by perturbation theory in HSE06+D3, for the relaxed crystal. The force constants come from a coarser k-mesh than usual, and are corrected by the change that r²SCAN shows between the two. The field's k-mesh was a little too coarse. So the response is corrected by two thirds of the change that r²SCAN shows from that mesh to a converged one, since HSE06's electronic permittivity changed by about that share in our tests. Uncorrected, its mean is 4.75.", "Electronic permittivity ε∞, with the ions held: 4.93 along b, and from 4.54 to 4.90 in the plane of a and c, with a mean of 4.79. Well below the gap and above the vibrations, the mean gives a refractive index of 2.188, and the birefringence is 0.088.", "Born charges in e, as means over directions, with their range over an element's sites: La +4.08 to +4.44, Ti +5.46 to +5.58, O −3.00 to −2.60.", "Static permittivity, with the ions free and the cell held: 45.2 along b, and from 37.3 to 57.8 in the plane of a and c, with a mean of 46.8. Of the 42.0 that the ions add to the mean, 6.59 comes from the vibration at 207 cm⁻¹ (kinetic energy 50% Ti and 44% O), 4.22 from that at 41 cm⁻¹ (72% La, 17% O and 11% Ti) and 3.61 from that at 54 cm⁻¹ (76% La and 15% O). The polar vibrations' mean frequency, weighted by what each adds and taken over inverse squares, is 91 cm⁻¹.", "Optical vibrations at Γ, without the longitudinal shift, run from 41 to 834 cm⁻¹, and number 129. The lowest one's kinetic energy is 72% La, 17% O and 11% Ti, and the highest one's 89% O and 11% Ti. With the field that a long polar wave brings, the highest frequency in any direction is 860 cm⁻¹, and that vibration's kinetic energy is 80% O and 19% Ti."]}, "run_times": {"this_calculation": ["Our DFT code, HSE06+D3 DFPT Γ-point phonons with their ground state (44 atoms, 8 k-points): 40 min on 32 vCPUs (AMD EPYC).", "Our DFT code, r²SCAN DFPT Γ-point phonons with their ground state, 2 runs (44 atoms): 2.0 min (8 k-points) and 3.5 min (18 k-points) on 16 vCPUs.", "Our DFT code, HSE06 single point (44 atoms, 6 k-points): 49 s on 16 vCPUs (AMD EPYC).", "Our DFT code, HSE06 DFPT permittivity and Born charges with their ground state (44 atoms, 6 k-points): 24 min on 16 vCPUs (Intel Xeon).", "Our DFT code, r²SCAN DFPT permittivity and Born charges with their ground state (44 atoms, 6 k-points): 3.6 min on 16 vCPUs (Intel Xeon).", "Our DFT code, r²SCAN DFPT permittivity and Born charges with their ground state (44 atoms, 18 k-points, further k-points of its own for the field's response): 74 s on 16 vCPUs (Intel Xeon).", "Together these used 31 vCPU-hours."]}}